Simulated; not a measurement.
{"formula": "MnFe2F8", "space_group": "I-42m", "property": "electronic permittivity and Born charges", "method": {"name": "HSE06 perturbation theory, with the ions held, on the structure from r²SCAN+U (U = 1.7 eV on Mn and 2.5 eV on Fe), in its magnetic order", "program": "dft", "known_error": "In our tests of HSE06 on 15 magnetic insulators, beside four in which it gave no value or didn't finish, the electronic permittivity was typically 6% from the measured one, and no crystal's mean error was much over 10%, except in two compounds of Eu, whose values were 20 and 51% too high."}, "notes": ["The indices and the reflectance, at normal incidence, hold well below the gap and above the vibrations, and the polarisability is by Clausius and Mossotti's relation. A single permittivity is a mean over directions, and the single index and the reflectance follow from the mean electronic permittivity. The principal indices are listed lowest first, and the birefringence is their spread.", "Tensors have x along a and y in the plane of a and b, and a Born tensor is that of the atom at its site's listed position, with a row for each direction of the field. An element's sites are numbered in the structure's order.", "The structure's stability wasn't tested in HSE06.", "The remaining notes are on the crystal's structure and ground state.", "In our tests on five chlorides and bromides, the gap in r²SCAN with a U was up to 1.5 eV too narrow. We have tested no fluoride, whose gap may be several eV too narrow.", "r²SCAN+U can choose the wrong magnetic order, or give one to a crystal that really has none."], "values": {"electronic_permittivity": 2.81, "refractive_index": 1.68, "principal_refractive_indices": [1.644, 1.694, 1.694], "birefringence": 0.05, "reflectance_below_the_gap": 0.064, "electronic_polarisability_Å3_per_formula_unit": 11.3, "electronic_permittivity_tensor": [[2.87, 0, 0], [0, 2.87, 0], [0, 0, 2.7]], "born_charges_e": [{"site": "Mn", "mean": 2.57, "tensor": [[2.53, 0, 0], [0, 2.53, 0], [0, 0, 2.65]]}, {"site": "Fe", "mean": 3.63, "tensor": [[3.77, 0.15, 0], [0.15, 3.77, 0], [0, 0, 3.37]]}, {"site": "F1", "mean": -1.28, "tensor": [[-1.35, -0.65, 0.3], [-0.65, -1.35, 0.3], [0.29, 0.29, -1.15]]}, {"site": "F2", "mean": -1.18, "tensor": [[-1.17, -0.51, -0.46], [-0.51, -1.17, -0.46], [-0.43, -0.43, -1.2]]}]}, "structure": {"cell": {"a": 4.698, "c": 11.343}, "sites": [["Mn", "2a", 0, 0, 0], ["Fe", "4e", 0, 0, 0.3206], ["F", "8i", 0.2042, 0.2042, 0.1896], ["F", "8i", 0.2171, 0.2171, 0.427]], "relaxed_in": "r²SCAN+U (U = 1.7 eV on Mn and 2.5 eV on Fe)", "starting_structure": "a calculated one from the Open Quantum Materials Database"}, "ground_state": {"method": "r²SCAN+U", "program": "dft", "energy_above_hull_meV_per_atom": 31, "magnetic_order": "antiferromagnetic"}, "notes_on_the_results": {"notes": ["The remaining notes are on the crystal's structure and ground state.", "The crystal's relaxation began in space group I-4 with 11 atoms in the primitive cell, and ended within 0.03 Å of the higher symmetry of space group I-42m."]}, "run_times": {"this_property": ["HSE06 single point (22 atoms, 16 k-points, spin-polarised): 13 s on 16 vCPUs (AMD EPYC).", "HSE06 DFPT permittivity and Born charges with their ground state (22 atoms, 16 k-points, further k-points of its own for the field's response, spin-polarised): 2.1 min on 32 vCPUs (Intel Xeon).", "Together these used 71 vCPU-minutes."]}}